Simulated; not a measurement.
{"formula": "TaCoP2", "space_group": "Pnma", "property": "orbital make-up of the electronic states", "method": {"name": "r²SCAN, with Löwdin's projections of the states", "program": "our DFT code", "known_error": "In our tests on 61 crystals, our DFT code and VASP agreed within 0.05 eV on a centre and 1 point on a share nine times in ten, but another choice of orbitals often changes a share by 10 to 60% of itself, and typically moves a centre by 0.1 eV, or by 0.3 for an early metal's d and 0.7 for a metal's p."}, "notes": ["Our DFT code projects the states on free atoms' orbitals, made orthogonal by Löwdin's method, and our own script averages over energy, so counts and shares are approximate.", "A shell's centre is the mean energy of the middle 80% of its filled states, over all its element's atoms, and its marks are the means around their 10% and 90% points. Its count includes its share of the bonds, so a formally empty shell has one too.", "Energies are from the Fermi level, and states are counted down to −12 eV, or −17 for Ta 5d and P 3p. A shell may have gaps between its marks, so its centre is a mean and needn't be a level. Weight in a distant band can pull a mark far out, and the centre too.", "Densities of states are of both spins, and are converged to about 5%, except beside narrow peaks and in dips. Those at the Fermi level are averaged over about 0.1 eV, so beside a steep edge they take in its tail.", "The rest of the states lies in shells that aren't named, such as most elements' outer s, or in no orbital, as between the atoms. Most metals' empty p shells aren't projected on, so their neighbours' counts and shares take in part of that weight.", "These states are calculated without spin–orbit coupling, which would split Ta 5d.", "The remaining notes are on the crystal's structure and ground state.", "r²SCAN puts the magnetic metals Cr, Fe and Co too low in energy beside many of their compounds, so one that has been made can seem unstable, most of all where that element is among its competing phases."], "values": {"filled_shells": {"Ta 5d": {"electrons_per_atom": 4.2, "centre_eV": -3.36, "lower_mark_eV": -9.0, "upper_mark_eV": -0.5}, "Co 3d": {"electrons_per_atom": 8.0, "centre_eV": -2.12, "lower_mark_eV": -4.7, "upper_mark_eV": -0.5}, "P 3p": {"electrons_per_atom": 3.5, "centre_eV": -4.59, "lower_mark_eV": -7.5, "upper_mark_eV": -1.8}}, "states_at_the_fermi_level_per_eV_per_atom": 0.43, "mean_states_per_eV_per_atom_in_ranges_from_the_fermi_level": {"−1.5 to 0 eV": 0.75, "−0.3 to 0 eV": 0.66, "0 to 0.3 eV": 0.34, "0 to 1.5 eV": 0.31}, "shares_at_the_fermi_level_percent": {"Co 3d": 47, "Ta 5d": 28, "P 3p": 19, "the rest": 6}, "states_at_the_fermi_level_per_eV_per_atom_of_its_element": {"Ta 5d": 0.49, "Co 3d": 0.8, "P 3p": 0.16}}, "structure": {"cell": {"a": 5.324, "b": 3.322, "c": 12.107}, "sites": [["Ta", "4c", 0.0067, 0.25, 0.1718], ["Co", "4c", 0.0091, 0.25, 0.414], ["P", "4c", 0.1391, 0.25, 0.687], ["P", "4c", 0.2011, 0.25, 0.9637]], "relaxed_in": "r²SCAN", "starting_structure": "a guess, made by putting other elements into another crystal's structure, and relaxing or resizing it with learned potentials"}, "ground_state": {"method": "r²SCAN", "program": "our DFT code", "energy_above_hull_meV_per_atom": 43, "magnetic_order": "none"}, "notes_on_the_results": {"notes": ["Within 1.5 eV of the Fermi level the density of states, per eV and atom and averaged over about 0.1 eV, is highest (1.36) at −1.20 eV. It stays above half of that from −1.33 to −0.98 eV. Within 1.5 eV of the Fermi level it is lowest (0.23) at +0.40 eV."]}, "run_times": {"this_property": ["Our DFT code, r²SCAN single point with density of states (16 atoms, 231 k-points, 1,560-point k-mesh for the density of states): 35 s on 16 vCPUs (AMD EPYC)."]}}